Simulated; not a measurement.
{"formula": "NiV2Se4", "space_group": "C2/m", "property": "altermagnetism and spin splitting", "method": {"name": "r²SCAN", "program": "dft", "known_error": "Its classing of a given order agreed with a second analysis for all 137 antiferromagnets in our tests, so it is as sure as the calculated order and structure."}, "notes": ["The remaining notes are on the crystal's structure and ground state.", "r²SCAN can give a metal moments that are too large, or that the real one lacks, and can choose the wrong order."], "caution": "The crystal's structure or ground state is in some doubt; see the notes after the results.", "structure": {"cell": {"a": 13.004, "b": 3.636, "c": 6.202, "beta": 116.37}, "sites": [["Ni", "2a", 0, 0, 0], ["V", "4i", 0.2585, 0, 0.2992], ["Se", "4i", 0.112, 0, 0.4474], ["Se", "4i", 0.3647, 0, 0.0211]], "relaxed_in": "r²SCAN", "starting_structure": "a measured one from the Crystallography Open Database"}, "values": {"is_altermagnet": false, "largest_spin_moment_within_a_sphere_μB": 1.83}, "ground_state": {"method": "r²SCAN", "program": "dft", "energy_above_hull_meV_per_atom": 15, "magnetic_order": "antiferromagnetic"}, "notes_on_the_results": {"notes": ["In the calculated order, spins are opposed in half of the Ni–V pairs at 3.03 Å and in none of the V–V pairs at 3.17 Å. The real crystal's pattern can be another.", "It isn't an altermagnet, since a translation takes one spin's atoms to the other's, which makes the two spins' bands the same at every k-point. None of the orders that were searched is one.", "The remaining notes are on the crystal's structure and ground state.", "Its volume ends 8% larger than in the measured structure from which it began, which is beyond the usual error.", "Learned potentials relaxed some other structures of this formula and put them higher, and DFT didn't calculate them, so one may still be lower.", "In its magnetic order, a distortion shifts atoms by up to 0.02 Å, which is averaged out in the structure that is given.", "The ground state's bands, in r²SCAN, touch or overlap only slightly, and that functional can close a real gap."]}}